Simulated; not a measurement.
{"material": "In₂Se₃-tet on Bi₂Se₃", "family": "stacked monolayers of unlike semiconductors", "design": {"first": "Bi2Se3", "second": "In2Se3-tet"}, "what": "The band offsets of one monolayer on another. The barrier for an electron is the second sheet's conduction edge less the first's, and for a hole the first's valence edge less the second's. Where a sheet's two faces are of different elements, the one named last faces the other sheet. A polar sheet's free structure may be given either way up. No sheet's stability was tested. Structures are Cartesian, in Å.", "method": "The programs are VASP 6.6.1 (our patched build r9) and our DFT code, both without spin polarisation. Each free sheet is relaxed in r²SCAN+rVV10 in VASP, within its structure type, after a rough relaxation in PBEsol. Its band edges against the vacuum are from HSE06 in VASP, plus a shift by spin–orbit coupling. Its r²SCAN edges, which are given for comparison, are also VASP's, without the coupling. For Bi₂Se₃, the spin–orbit shift is the difference between HSE06's bands with and without the coupling, in our DFT code. That sheet's bands are then interpolated onto a finer k-mesh, with the help of r²SCAN's bands with the coupling, also from our DFT code. For In₂Se₃-tet, the spin–orbit shift is from r²SCAN in VASP. The rise in the vacuum level across In₂Se₃-tet is from HSE06 in VASP, without the coupling. A slightly strained common cell gives the spacing, the binding and the dipole that joining makes, which is added to the offsets. The stack is relaxed in r²SCAN+rVV10 in VASP, with no dipole correction. Its binding and dipole are from single points in r²SCAN+rVV10 in our DFT code, with a dipole correction and without spin–orbit coupling. The common cell stands for a twisted or incommensurate stack, on which the spacing and binding depend. The sheets' mixing of states and screening of each other are left out, as are excitons, and an alloy is one ordered cell. The check against measurements used only VASP, with spin–orbit shifts from r²SCAN, so the steps in our DFT code are untested against measurement.", "check_against_measurements": {"summary": "No barrier for electrons was scored against a measurement in this family. Five between dichalcogenides of Mo, W or Pt were missed by 0.07 eV on average (Baranowski 2017, Li 2021, Catanzaro 2023, Zhao 2024, Zhang 2025). The one that was found for another sheet, from MoS₂ into BN, is converted from two measurements for holes that disagree (Xing 2020, Huberich 2026), and the calculation is 1.3 eV under their mean. The barrier for holes failed its check, mostly through doubtful measurements that it missed by up to 2.8 eV, as from WSe₂ into SnS₂ (Zribi 2019). It was 0.4 to 0.5 eV too small into BN from three dichalcogenides (Ulstrup 2019, Sushko 2020, Magorrian 2022), and 0.4 too large from MoSe₂ into PbI₂ (Xiao 2020). From WS₂ into GaS it is 0.97 eV, against 0.58 for stoichiometric GaS and 0.92 for a sulphur-poor film (Lu 2021). The least change below is a guess from those misses. No binding energy was checked.", "properties": {"barrier for electrons": {"bar": "unchecked", "least_change_taken_as_resolved": "0.6 eV"}}, "failed": {"barrier for holes": "an error in a change of 1.12 eV, against a bar of 0.35 and 1.07 for predicting no change, mostly through three doubtful measurements among nine"}}, "caution": "Some of these results are doubtful; see the notes after them.", "first": {"name": "Bi2Se3", "formula": "Bi2Se3", "structure_type": "five planes, like Bi₂Te₃", "edges_against_the_facing_vacuum_eV": {"r2SCAN": {"valence": -6.202, "conduction": -4.97}, "HSE06": {"valence": -6.421, "conduction": -4.964}, "HSE06_with_spin_orbit_shift": {"valence": -6.317, "conduction": -5.525}}, "edges_in_this_cell's_zone": ["0.41 Å⁻¹ from Γ", "Γ"], "gap_eV": 0.792, "least_direct_gap_eV": 1.094, "vacuum_rise_from_far_to_facing_side_eV": -0.0, "before_relaxing": {"symbols": ["Se", "Bi", "Se", "Bi", "Se"], "cell": [[4.23, 0.0, 0.0], [-2.115, 3.663287, 0.0], [0.0, 0.0, 19.64]], "positions": [[0.0, 0.0, 7.0], [0.0, 2.442192, 8.41], [2.115, 1.221096, 9.82], [0.0, 0.0, 11.23], [0.0, 2.442192, 12.64]]}, "relaxed": {"symbols": ["Se", "Bi", "Se", "Bi", "Se"], "cell": [[4.131116, 0.0, 0.0], [-2.065558, 3.577652, 0.0], [0.0, 0.0, 21.00581]], "positions": [[0.0, 0.0, 7.0], [0.0, 2.385101, 8.558279], [2.065558, 1.192551, 10.502905], [-0.0, 0.0, 12.447531], [0.0, 2.385101, 14.00581]]}}, "second": {"name": "In2Se3-tet", "formula": "In2Se3", "structure_type": "the polar α form, whose octahedral In is nearer the other sheet for oct, and whose tetrahedral In for tet", "edges_against_the_facing_vacuum_eV": {"r2SCAN": {"valence": -5.31, "conduction": -4.104}, "HSE06": {"valence": -5.556, "conduction": -3.999}, "HSE06_with_spin_orbit_shift": {"valence": -5.501, "conduction": -3.997}}, "edges_in_this_cell's_zone": ["Γ", "Γ"], "gap_eV": 1.504, "least_direct_gap_eV": 1.504, "vacuum_rise_from_far_to_facing_side_eV": -1.433, "before_relaxing": {"symbols": ["Se", "In", "Se", "In", "Se"], "cell": [[4.0348, 0.0, 0.0], [-2.0174, 3.494239, 0.0], [0.0, 0.0, 20.217328]], "positions": [[0.0, 0.0, 7.0], [0.0, 2.329493, 8.199109], [0.0, 2.329493, 10.819109], [2.0174, 1.164746, 12.018218], [0.0, 0.0, 13.217328]]}, "relaxed": {"symbols": ["Se", "In", "Se", "In", "Se"], "cell": [[4.032916, 0.0, 0.0], [-2.016458, 3.492607, 0.0], [0.0, 0.0, 20.744168]], "positions": [[0.0, 0.0, 7.0], [-0.0, 2.328405, 8.237844], [-0.0, 2.328405, 10.748834], [2.016458, 1.164202, 12.42927], [0.0, 0.0, 13.744168]]}}, "alignment": "type II or III, which this method doesn't settle. In the free sheets the conduction edge of Bi₂Se₃ is 0.02 eV below the valence edge of In₂Se₃-tet, and with the dipole it is 0.01 eV above", "barriers_from_first_into_second_eV": {"electron": 1.489, "hole": -0.777}, "stack": {"principal_strains": [[-0.0118, -0.0118], [0.0122, 0.0122]], "spacing_A": 3.384, "rigid_binding_meV_per_A2": 12.72, "rise_of_second_sheet_by_the_dipole_eV": -0.038, "before_relaxing": {"symbols": ["Se", "Bi", "Se", "Bi", "Se", "Se", "Bi", "Se", "Bi", "Se", "Se", "Bi", "Se", "Bi", "Se", "Se", "Bi", "Se", "Bi", "Se", "Se", "Bi", "Se", "Bi", "Se", "Se", "Bi", "Se", "Bi", "Se", "Se", "Bi", "Se", "Bi", "Se", "Se", "In", "Se", "In", "Se", "Se", "In", "Se", "In", "Se", "Se", "In", "Se", "In", "Se", "Se", "In", "Se", "In", "Se", "Se", "In", "Se", "In", "Se", "Se", "In", "Se", "In", "Se", "Se", "In", "Se", "In", "Se"], "cell": [[10.800781, 0.0, 0.0], [-5.40039, 9.353749, 0.0], [0.0, 0.0, 31.025978]], "positions": [[6.943359, 1.33625, 7.0], [4.628907, 0.890833, 8.558279], [5.400391, 3.117916, 10.502905], [6.943359, 1.33625, 12.447531], [4.628907, 0.890833, 14.00581], [6.171875, 5.345, 7.0], [3.857423, 4.899583, 8.558279], [4.628907, 7.126666, 10.502905], [6.171875, 5.345, 12.447531], [3.857423, 4.899583, 14.00581], [3.085938, 2.6725, 7.0], [0.771485, 2.227083, 8.558279], [1.542969, 4.454166, 10.502905], [3.085938, 2.6725, 12.447531], [0.771485, 2.227083, 14.00581], [0.0, 0.0, 7.0], [3.085939, 8.908333, 8.558279], [9.257812, 1.781666, 10.502905], [0.0, 0.0, 12.447531], [3.085939, 8.908333, 14.00581], [2.314454, 6.68125, 7.0], [1e-06, 6.235833, 8.558279], [0.771485, 8.462916, 10.502905], [2.314454, 6.68125, 12.447531], [1e-06, 6.235833, 14.00581], [-0.771484, 4.00875, 7.0], [7.714844, 3.563333, 8.558279], [-2.314453, 5.790416, 10.502905], [-0.771484, 4.00875, 12.447531], [7.714844, 3.563333, 14.00581], [-1.542968, 8.0175, 7.0], [-3.857421, 7.572083, 8.558279], [2.314453, 0.445417, 10.502905], [-1.542968, 8.0175, 12.447531], [-3.857421, 7.572083, 14.00581], [1.852969, 8.1875, 17.28181], [2.624454, 5.960416, 18.519654], [2.624454, 5.960416, 21.030644], [0.31, 6.405833, 22.71108], [1.852969, 8.1875, 24.025978], [4.938907, 5.515, 17.28181], [5.710391, 3.287916, 18.519654], [5.710391, 3.287916, 21.030644], [3.395938, 3.733333, 22.71108], [4.938907, 5.515, 24.025978], [8.024844, 2.8425, 17.28181], [8.796328, 0.615416, 18.519654], [8.796328, 0.615416, 21.030644], [6.481875, 1.060834, 22.71108], [8.024844, 2.8425, 24.025978], [-2.004452, 6.85125, 17.28181], [-1.232968, 4.624166, 18.519654], [-1.232968, 4.624166, 21.030644], [7.25336, 5.069583, 22.71108], [-2.004452, 6.85125, 24.025978], [1.081485, 4.17875, 17.28181], [1.852969, 1.951666, 18.519654], [1.852969, 1.951666, 21.030644], [-0.461484, 2.397084, 22.71108], [1.081485, 4.17875, 24.025978], [4.167422, 1.50625, 17.28181], [-0.461483, 8.632916, 18.519654], [-0.461483, 8.632916, 21.030644], [-2.775937, 9.078333, 22.71108], [4.167422, 1.50625, 24.025978], [0.31, 0.17, 17.28181], [6.481876, 7.296666, 18.519654], [6.481876, 7.296666, 21.030644], [4.167422, 7.742083, 22.71108], [0.31, 0.17, 24.025978]]}, "relaxed": {"symbols": ["Se", "Bi", "Se", "Bi", "Se", "Se", "Bi", "Se", "Bi", "Se", "Se", "Bi", "Se", "Bi", "Se", "Se", "Bi", "Se", "Bi", "Se", "Se", "Bi", "Se", "Bi", "Se", "Se", "Bi", "Se", "Bi", "Se", "Se", "Bi", "Se", "Bi", "Se", "Se", "In", "Se", "In", "Se", "Se", "In", "Se", "In", "Se", "Se", "In", "Se", "In", "Se", "Se", "In", "Se", "In", "Se", "Se", "In", "Se", "In", "Se", "Se", "In", "Se", "In", "Se", "Se", "In", "Se", "In", "Se"], "cell": [[10.800781, 0.0, 0.0], [-5.40039, 9.353749, 0.0], [0.0, 0.0, 31.156415]], "positions": [[6.944105, 1.337569, 7.000231], [4.627092, 0.891997, 8.579506], [5.399715, 3.11777, 10.544552], [6.946355, 1.332916, 12.481214], [4.640629, 0.877131, 14.059464], [6.170115, 5.344464, 7.000219], [3.860713, 4.901859, 8.57803], [4.624632, 7.129718, 10.535952], [6.172468, 5.350964, 12.492327], [3.844479, 4.88813, 14.077026], [3.086326, 2.672163, 7.000282], [0.772067, 2.224132, 8.579045], [1.543962, 4.454985, 10.549321], [3.079707, 2.674875, 12.491888], [0.769803, 2.223772, 14.091906], [0.000471, 0.001374, 7.0], [3.08763, 8.908549, 8.580272], [9.260835, 1.784986, 10.541415], [0.001572, -6e-05, 12.50703], [3.100935, 8.9167, 14.082694], [2.313267, 6.681372, 7.000472], [-0.001186, 6.236663, 8.574543], [0.771643, 8.463042, 10.54579], [2.312116, 6.679588, 12.501732], [0.003582, 6.238177, 14.095419], [-0.770729, 4.010521, 7.000443], [7.715102, 3.562016, 8.578798], [-2.315868, 5.787861, 10.543871], [-0.766585, 4.012187, 12.498591], [7.704679, 3.581239, 14.060317], [-1.541363, 8.015832, 7.000303], [-3.858377, 7.573756, 8.582023], [2.31731, 0.442589, 10.535981], [-1.542901, 8.01288, 12.499092], [-3.861928, 7.573331, 14.094028], [1.843279, 8.184061, 17.459378], [2.623683, 5.958635, 18.672621], [2.624692, 5.958335, 21.189049], [0.308352, 6.405202, 22.861468], [1.851324, 8.187036, 24.154822], [4.95161, 5.521731, 17.468503], [5.713386, 3.293563, 18.685483], [5.710948, 3.288081, 21.197325], [3.394768, 3.73288, 22.861453], [4.937104, 5.51582, 24.154804], [8.030943, 2.829857, 17.487415], [8.800975, 0.603847, 18.679733], [8.796745, 0.609132, 21.193691], [6.480929, 1.059927, 22.861588], [8.024739, 2.842365, 24.154202], [-2.00446, 6.851175, 17.450447], [-1.224025, 4.630413, 18.674633], [-1.232236, 4.623368, 21.189521], [7.251618, 5.069529, 22.861083], [-2.005769, 6.850426, 24.155239], [1.085078, 4.181425, 17.44683], [1.843108, 1.955041, 18.676926], [1.847848, 1.951317, 21.192079], [-0.461393, 2.395748, 22.861214], [1.080606, 4.179162, 24.154914], [4.16015, 1.517611, 17.488581], [-0.463025, 8.62763, 18.677179], [-0.464087, 8.631324, 21.191842], [-2.778169, 9.076674, 22.860584], [4.165765, 1.505771, 24.154154], [0.308541, 0.168578, 17.449381], [6.487868, 7.302536, 18.676641], [6.483468, 7.297463, 21.191316], [4.166783, 7.742986, 22.860979], [0.309404, 0.170034, 24.156415]]}}, "notes_on_the_results": {"warnings": ["Whatever its alignment is said to be, the junction has next to no gap, by HSE06's or r²SCAN's edges or at the k-points of the strained stack. Electrons can then cross between the sheets, which the stack's coarse k-mesh counts badly, so the dipole, the barriers and the type of alignment are unreliable."]}, "run_times": ["HSE06 bands of a free sheet in our DFT code, on 12×12 k-points (5 atoms): 28 s on 16 vCPUs (Intel Xeon).", "HSE06 bands of a free sheet with spin–orbit coupling in our DFT code, on 12×12 k-points (5 atoms): 960 s on 16 vCPUs (Intel Xeon).", "r²SCAN bands of a free sheet with spin–orbit coupling in our DFT code, on 24×24 k-points (5 atoms): 79 s on 16 vCPUs (Intel Xeon).", "single point in r²SCAN+rVV10, in our DFT code (70 atoms): 42 s on 16 vCPUs (AMD EPYC).", "single point in r²SCAN+rVV10, in our DFT code, 2 runs (35 atoms): 29 to 37 s each on 8 vCPUs (AMD EPYC)."]}